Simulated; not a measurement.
{"formula": "SrSF", "space_group": "Cmce", "property": "point defect", "of": {"defect": "F vacancy"}, "method": {"name": "DD-RSH-CAM supercell at one k-point, with the atoms held where r²SCAN left them after a search in PBEsol, and corrected for its size", "program": "VASP 6.6.1, with our DFT code for the band gap and the permittivities, and pydefect 0.10.1 for the correction", "known_error": "Seven anion vacancies' levels were 0.2 eV from measured ones on average."}, "notes": ["Charges from +3 to −3 were calculated, in a supercell of 72 atoms whose images lie 12.1 Å apart. There, at one mean-value k-point, away from Γ, VASP relaxed 18 defect structures with PBEsol, and then, with r²SCAN, the best at each charge that the defect held. A relaxation stops, often at its first step in the second functional, once it is predicted to gain under 4 meV more in the first or 8 meV in the second, and that gain is counted. One that runs out of steps may have up to 50 meV left. The size correction (after Kumagai and Oba) uses a static permittivity of 8.3 to 8.6 by axis.", "The remaining notes are on the crystal's structure and ground state.", "The gap in r²SCAN is typically 20 to 30% too narrow, by our tests."], "caution": "Some of these results are doubtful; see the notes after them.", "structure": {"cell": {"a": 13.201, "b": 6.047, "c": 6.042}, "sites": [["Sr", "8d", 0.1489, 0, 0], ["S", "8f", 0, 0.1234, 0.3766], ["F", "8e", 0.25, 0.2573, 0.25]], "relaxed_in": "r²SCAN", "starting_structure": "a calculated one from the Alexandria database"}, "values": {"host_band_gap_eV": 3.91, "stable_charges": [1, -1, -3], "further_charges_may_be_stable": true, "transition_levels": [{"charges": "+1/-1", "above_valence_band_eV": 1.21, "below_conduction_band_eV": 2.69}, {"charges": "-1/-3", "above_valence_band_eV": 2.99, "below_conduction_band_eV": 0.92}]}, "ground_state": {"method": "r²SCAN", "program": "our DFT code", "energy_above_hull_meV_per_atom": 13, "magnetic_order": "none"}, "notes_on_the_results": {"notes": ["VASP then ran DD-RSH-CAM on six of the defect's structures and on the perfect cell, with the atoms held. Those are the states that were stable in r²SCAN or might become so, and the hybrid hasn't tested any other charge. The valence-band top is the perfect cell's highest level, moved by r²SCAN's step from its k-point to the true top, and the gap of 3.9 eV is DD-RSH-CAM's by our DFT code. DD-RSH-CAM's share of exact exchange falls from 100% at short range to 28% at long range, which is the inverse of the crystal's electronic permittivity, and is half way between at 0.4 Å.", "As the Fermi level rises through the gap, the defect's charge goes from +1 to −1, then −3. (+1/−1) lies 1.21 eV above the valence-band top and 2.69 eV below the conduction-band bottom. It takes more than one electron at once (negative U), and there the charge 0 lies 0.86 eV higher. (−1/−3) lies 2.99 eV above the valence-band top and 0.92 eV below the conduction-band bottom. It takes more than one electron at once, but there the charge −2 lies 0.07 eV higher, so near that a negative U isn't shown.", "Counting from the valence-band top, the study from r²SCAN's energies, in HSE06's gap of 2.7 eV, has (+1/−1) at 0.44 eV; (−1/−2) at 2.08 eV; (−2/−3) at 2.40 eV. That puts (+1/−1) 2.29 eV, (−1/−2) 0.64 eV and (−2/−3) 0.32 eV below HSE06's conduction-band bottom.", "At a charge of +1, its 4 nearest Sr (at first 2.49 to 2.55 Å away) move about 0.2 Å outwards, and its 4 nearest F (at first 3.02 Å away) move about 0.15 Å inwards. At a charge of −1, one S atom nearby moves 3.3 Å, into the empty site, and then has 4 Sr at 2.66 to 2.76 Å and 4 F at 3.21 Å. At a charge of −3, one S atom nearby moves 3.3 Å, into the empty site, and then has 4 Sr at 2.70 to 2.74 Å and 4 F at 3.18 to 3.24 Å.", "At a charge of −1 and −3 it has in effect become S on F's site beside a vacancy of S. No barrier to that change was calculated, so a plain vacancy may persist, with other levels. Only the nearest neighbours are listed, so longer bonds may be left out.", "In the study in r²SCAN, the last electron at a charge of −3 is bound hardly more deeply, if at all, than one that traps itself in the perfect crystal, which gains 1.19 eV with its self-interaction avoided. So it may belong or pass to the host, and that charge may not be stable. In our tests on seven alkali halides, DD-RSH-CAM's gap was within 0.45 eV of the measured one in five, and 0.8 and 1.3 eV too wide in the two fluorides. So this gap may be too wide, and levels may lie nearer one edge or both than is given."]}, "run_times": {"this_property": ["Our DFT code, r²SCAN DFPT permittivity and Born charges with their ground state (12 atoms, 64 k-points, further k-points of its own for the field's response): 26 s on 16 vCPUs (AMD EPYC).", "Our DFT code, RPA@r²SCAN dielectric matrix at one q-point with its ground state (12 atoms, 4 k-points, 1,006 empty bands, 150 eV screening cutoff): 24 s on 16 vCPUs (AMD EPYC).", "Our DFT code, DD-RSH-CAM single point (12 atoms, 36 k-points): 29 s on 16 vCPUs (AMD EPYC).", "Our DFT code, DD-RSH-CAM's screened stand-in single point with band energies (12 atoms, 36 k-points, bands at 3 k-points): 57 s on 16 vCPUs (AMD EPYC).", "Our DFT code, r²SCAN single point (12 atoms, 36 k-points): 10 s on 4 vCPUs (Intel Xeon Platinum 8259CL).", "Our DFT code, HSE06 single point with band energies (12 atoms, 36 k-points, bands at 3 k-points): 50 s on 16 vCPUs (AMD EPYC).", "Our DFT code, r²SCAN single point with band energies (12 atoms, 90 k-points, bands at 4 k-points): 10 s on 4 vCPUs (AMD EPYC).", "Our DFT code, r²SCAN DFPT Γ-point phonons, permittivity and Born charges with their ground state (12 atoms, 64 k-points, further k-points of its own for the field's response): 41 s on 16 vCPUs (AMD EPYC).", "pydefect, finite-size charge corrections, 33 runs: 2 to 4 s each on 4 vCPUs, summing to 87 s.", "Its runs, timed or not, include those on the perfect crystal, and the semilocal search for the defect's structures."]}}